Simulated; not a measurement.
{"step": "CH3C(C)CHC(CH2)CH2* + O* → CH3C(C)CC(CH2)CH2* + OH*", "face": "Ru(10-15)", "about": "Part of a network of reactions for the thermal atomic layer deposition of Ru on itself. The slab was cut from the crystal at rev-vdW-DF2's lattice (a = 2.711, c = 4.276 Å), and is 7.2 Å thick, with its lowest 50% of atoms held. It has narrow (0001) terraces, between steps of both close-packed sorts. In rev-vdW-DF2's tests of this slab with Cl, CO and an adatom, a finer k-mesh than the energies' moved an energy of adsorption by up to 0.01 eV (0.6%), a wider cell (where the site was the same) by 0.01 eV (0.6%), and more held layers by 0.13 eV (7.0%), where the percentages are of those energies' mean size.", "method": "Plane-wave PAW DFT in our DFT code. rev-vdW-DF2 made the structures and vibrations, from starts that learned potentials proposed, and r²SCAN+rVV10, optB88-vdW and RPBE are single points on those structures. optB88-vdW is close kin to rev-vdW-DF2, so their agreement shows little, and RPBE has no dispersion, so it binds large fragments too weakly. A star marks what is adsorbed. Each fragment is alone in its cell on a clean face, where a film that grows is crowded and rough. Energies are electronic, with no zero-point energy unless they say so. The slab is Ru80, with its lowest 40 atoms held, in a cell of 1.35 nm² by 22.5 Å, with a dipole correction. Its k-mesh is 2×2 shifted for structures and 3×3 for energies, which are extrapolated from a Gaussian smearing of 0.2 eV. Each energy had a search for lower electronic states. rev-vdW-DF2's also tested for a magnet, and the other methods have spin only where it found one. Wavenumbers are with the slab held still, so by the reduced mass the stretch of a bond to one of its atoms is too low, by up to about half where that atom is much the lighter. Reactants and products are each at their lowest found, and apart, from runs that aren't among those timed here. Atoms count as bonded within 1.22 times the sum of their covalent radii plus 0.1 Å, and hollows of different stacking aren't told apart.", "search": "The learned potential PET-MAD began 18 scans and 40 guesses with the bonds half made, and refined the lowest, which it also tried at 24 other places. Another learned potential climbed from 32 copies of the lowest tops. DFT tried 2 of the lowest paths, and a lower one may exist. Moves between sites and conformers are taken to be faster than the step. One calculator jumped between all these structures, which is the likely cause of any warning on its trajectory's energy.", "known_errors": ["Against 15 barriers of small molecules on Ru, Rh, Ir and NiAl, derived from measurements (three are those of functionals that match molecular beams, one of them RPBE), the mean absolute error was 0.41 eV (46% of the mean size) in rev-vdW-DF2, 0.50 (55%) in r²SCAN+rVV10, 0.35 (39%) in optB88-vdW and 0.16 (18%) in RPBE. On average rev-vdW-DF2 put the 7 from the gas 0.56 eV (77%) too low, the 5 splittings on the surface 0.29 eV (31%) too low and the 3 recombinations 0.28 eV (22%) too high. In rev-vdW-DF2, 29 differences between them of over 0.2 eV (0.87 on average) were 58% off, and 86% had the right sign. So rev-vdW-DF2 missed our pass mark (0.2 eV and 25%, with differences under 50% off and 85% right in sign). RPBE met it. Trends between faces are barely tested. No measured case had a halogen, a precursor or a large ligand, or was on Mo or a silicide.", "A random 162 steps were searched again on PET-MAD alone, about three times as hard and from another seed. In rev-vdW-DF2 its top was over 0.1 eV lower (about 14% of a typical barrier) in 24, and that much higher in 11. Only 10 of the lower ones were converged saddles that lead to the products, and those were at most 0.5 eV lower.", "As a test of the program alone, VASP made r²SCAN+rVV10 single points on the same structures for 1099 steps of smaller fragments without spin. Its barriers differed from our DFT code's by a mean 0.004 eV (0.6% of their mean size), and by at most 0.03."], "outcome": "The top is a saddle that was converged on DFT's forces, with a negative curvature along its mode. DFT relaxations from its two sides gave the structures before and after it. Those could stop at 0.05 eV/Å, so either may be a shelf and no true minimum.", "top_above_the_reactants_eV": {"rev-vdW-DF2": 1.56, "r²SCAN+rVV10": 1.72, "optB88-vdW": 1.63, "RPBE": 1.79, "range": "0.23 eV, 14% of their mean size (0.16 eV without RPBE)"}, "reaction_energy_eV": {"rev-vdW-DF2": 0.45, "r²SCAN+rVV10": 0.49, "optB88-vdW": 0.56, "RPBE": 0.49, "range": "0.11 eV, 22% of their mean size (0.11 eV without RPBE)", "signs": "agree"}, "rates": {"about": "By transition-state theory, at kT/h over the highest in free energy of the top and the two sides, with no tunnelling, diffusion or count of equivalent paths. Where two fragments meet, a constant is per site, and is to be multiplied by both coverages. The adsorbate's atoms vibrate harmonically on a rigid slab, with imaginary modes and those under 50 cm⁻¹ raised to that, which understates the entropy of what is loosely bound.", "°C": [200, 300, 400], "forward": {"rev-vdW-DF2_zero_point_change_to_the_top_eV": -0.17, "rev-vdW-DF2_prefactor_over_the_top_at_300_°C_per_s": "1.2e+13", "log10_rate_constant_per_s": {"rev-vdW-DF2": [-1.8, 0.9, 2.8], "r²SCAN+rVV10": [-3.5, -0.5, 1.6], "optB88-vdW": [-2.5, 0.3, 2.3], "RPBE": [-4.2, -1.1, 1.1], "range": [2.4, 2.0, 1.7], "range_without_RPBE": [1.7, 1.4, 1.2]}}, "backward": {"rev-vdW-DF2_zero_point_change_to_the_top_eV": -0.11, "rev-vdW-DF2_prefactor_over_the_top_at_300_°C_per_s": "2.5e+12", "log10_rate_constant_per_s": {"rev-vdW-DF2": [1.8, 3.7, 5.0], "r²SCAN+rVV10": [0.5, 2.6, 4.0], "optB88-vdW": [2.2, 4.0, 5.2], "RPBE": [-0.3, 1.9, 3.5], "range": [2.5, 2.1, 1.7], "range_without_RPBE": [1.7, 1.4, 1.2]}}}, "in_rev-vdW-DF2": {"apart": {"CH3C(C)CHC(CH2)CH2*": "C to 3 Ru; C to 1 Ru (×5); H to 1 Ru", "O*": "O to 2 Ru", "CH3C(C)CC(CH2)CH2*": "C to 4 Ru; C to 1 Ru (×2); C to 2 Ru (×3)", "OH*": "O to 2 Ru"}, "along_the_path": {"before": {"eV_against_the_top_on_the_structures_mesh": -0.81, "parting_C7–H8_Å": 1.1, "forming_H8–O16_Å": 2.36, "bonded": "C to 4 Ru; C to 1 Ru (×4); C to 2 Ru; O to 2 Ru"}, "top": {"eV_against_the_top_on_the_structures_mesh": 0.0, "parting_C7–H8_Å": 1.43, "forming_H8–O16_Å": 1.23, "bonded": "C to 4 Ru; C to 1 Ru (×4); C to 2 Ru; O to 2 Ru"}, "after": {"eV_against_the_top_on_the_structures_mesh": -0.76, "parting_C7–H8_Å": 2.92, "forming_H8–O16_Å": 0.98, "bonded": "C to 4 Ru; C to 1 Ru (×3); C to 2 Ru (×2); O to 2 Ru"}}, "at_the_top": {"bonds_to_the_slab_Å": {"C1–Ru(s)": [2.11, 2.17, 2.17, 2.21], "C2–Ru(s)": [2.37], "C7–Ru(s)": [2.2], "C9–Ru(s)": [2.24], "C10–Ru(s)": [2.23, 2.49], "C13–Ru(s)": [2.14], "O16–Ru(s)": [2.02, 2.02]}, "own_bonds_Å": {"C1–C2": 1.47, "C2–C3": 1.51, "C2–C7": 1.45, "C7–C9": 1.45, "C9–C10": 1.45, "C9–C13": 1.46, "H8–O16": 1.23}, "bader_charge_e": -1.71, "bader_charges_e": {"C1": -0.55, "C2": -0.06, "C3": 0.02, "C7": -0.33, "C9": -0.04, "C10": -0.21, "C13": -0.18, "O16": -0.94}, "work_function_eV": {"clean": 4.87, "with_it": 4.51}, "d_band_centre_of_the_bonded_atoms_when_clean_eV": -1.42, "largest_move_of_a_slab_atom_Å": 0.22, "wavenumbers_cm-1": "1510i 106 123 135 168 193 236 265 284 294 327 360 406 415 452 511 520 540 593 617 630 695 783 878 899 946 956 973 978 1018 1054 1175 1202 1248 1310 1338 1360 1370 1398 1414 1425 2724 2919 2963 2988 3038 3045 3051", "structure_Å": "C1 0.00 0.00 0.06; C2 -1.10 0.13 1.03; C3 -1.06 -0.74 2.26; H4 -0.77 -1.76 1.99; H5 -2.01 -0.76 2.81; H6 -0.29 -0.34 2.95; C7 -1.75 1.43 1.01; H8 -0.64 2.33 1.08; C9 -3.02 1.82 1.60; C10 -3.29 3.25 1.49; H11 -2.49 3.97 1.72; H12 -4.27 3.58 1.92; C13 -4.11 0.91 1.96; H14 -3.80 -0.08 2.31; H15 -4.88 1.36 2.60; O16 0.50 2.79 1.11; Ru(s) -0.31 -1.39 -1.50; Ru(s) -0.58 1.32 -1.57; Ru(s) 1.86 -1.11 -0.13; Ru(s) 1.57 1.55 -0.07; Ru(s) -2.66 -0.29 -0.71; Ru(s) -2.92 2.44 -0.55; Ru(s) -5.26 3.58 0.00; Ru(s) -5.00 0.80 0.02; Ru(s) 1.31 4.22 -0.08"}}, "run_times": ["a search for a fragment's poses with the learned potential PET-MAD (95 atoms): 1,107 s on 16 vCPUs (Intel Xeon).", "a search for a step's saddles with the learned potential PET-MAD (96 atoms): 876 s on 16 vCPUs (AMD EPYC).", "rev-vdW-DF2 search for a saddle and its ends in our DFT code, with the learned potential PET-MAD choosing the steps (96 atoms): 751 s on 16 vCPUs (AMD EPYC).", "rev-vdW-DF2 relaxation of a slab in our DFT code (80 atoms): 45 s on 16 vCPUs (AMD EPYC).", "rev-vdW-DF2 single point on a slab in our DFT code, with a search for lower electronic states, 3 runs (80 to 96 atoms): 29 to 435 s each on 16 vCPUs (AMD EPYC).", "r²SCAN+rVV10 single point on a slab in our DFT code, with a search for lower electronic states, 2 runs (80 to 96 atoms): 156 to 294 s each on 16 vCPUs (AMD EPYC, Intel Xeon).", "optB88-vdW single point on a slab in our DFT code, with a search for lower electronic states, 2 runs (80 to 96 atoms): 54 to 230 s each on 16 vCPUs (AMD EPYC, Intel Xeon).", "RPBE single point on a slab in our DFT code, with a search for lower electronic states, 2 runs (80 to 96 atoms): 37 to 114 s each on 16 vCPUs (AMD EPYC).", "searches for saddles and their ends with a learned potential, and not DFT (96 atoms): 22 s on one shared H100.", "rev-vdW-DF2 force constants of an adsorbate by finite differences in our DFT code, 3 runs (96 atoms): 755 to 2,612 s each on 16 vCPUs (AMD EPYC, Intel Xeon)."]}